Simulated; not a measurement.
{"formula": "K2UAs2Se6", "space_group": "P-1", "property": "relaxed structure and formation energy", "method": {"name": "r²SCAN+rVV10", "program": "dft", "known_error": "On compounds of Pa to Cm in our tests, with or without rVV10, it missed over 50 measured formation enthalpies by 0.07 to 0.08 eV per atom and 147 volumes by 2.2% on average. Its competing phases and elements may have used any of our builds. Put on one zero, their energies agreed within 0.13 meV per atom in nine of ten, but about one magnetic run in fifty ended in another state."}, "notes": ["A learned potential took the relaxation's first steps, and DFT finished it. No distortion of lower symmetry was looked for, except any that an order of spins or orbitals brings, so the crystal may be unstable against one.", "The values with spin–orbit coupling rest on a further run, with no atom moved and the spins started along c. All the others leave it out. With Pa to Cm we haven't tested the coupling's effect on the formation energy against measurement, and it can differ much between functionals and between programs.", "The hull is built from a list of measured and predicted phases of these elements, in the same method. Most of those were relaxed by a learned potential and then loosely by DFT, which in a few left the potential's cell as it was.", "In our tests the cohesive energies of Th to Cm missed by up to 1 eV per atom.", "A label such as Se1 counts that element's sites, in the structure's order.", "The formation energy is relative to bcc K, α-U, grey As and trigonal Se.", "Our list of phases has no other structure of this formula, so none was compared.", "A partly filled 5f shell has several states in r²SCAN, and a calculation can end in one that is up to 0.1 eV per atom above the lowest, with another gap and another ranking of the magnetic orders. An order of the 5f electrons can distort a crystal far more here than it really does: in our tests it strained a cubic one by 3.5%.", "The moments on uranium are the spins alone, without the orbital moment, which opposes the spin and is usually as large or larger. The real moments on uranium, and their order, may be quite different, or they may vanish.", "Uranium has no stable isotope, so this crystal is radioactive.", "Its gap is called direct or indirect in the zone of the magnetic cell, which is twice as large as the crystal's primitive cell and folds its bands. r²SCAN puts the filled 5f levels of uranium too high and the empty ones too low, so the real gap may be much wider than r²SCAN's.", "With spin–orbit coupling a gap in r²SCAN+rVV10 is usually too narrow, so it needn't be nearer the real one than the gap without.", "r²SCAN+rVV10 can choose the wrong magnetic order, or give one to a crystal that really has none."], "caution": "Some of these results are doubtful; see the notes after them.", "values": {"formation_energy_eV_per_atom": -0.895, "energy_above_hull_meV_per_atom": 51, "cohesive_energy_eV_per_atom": 3.64, "band_gap_eV": 0.84, "gap_is_direct": true, "least_direct_gap_eV": 0.84, "density_g_per_cm3": 4.65, "volume_Å3_per_atom": 30.54, "magnetic_order": "antiferromagnetic", "kind_of_order_is_decided_in_this_method": true, "net_moment_μB_per_formula_unit": 0.0, "formation_energy_with_spin_orbit_eV_per_atom": -0.896, "band_gap_with_spin_orbit_eV": 0.68, "dimensions_of_bonding": 3, "is_polar": false, "nearest_neighbours_Å": {"As–Se": 2.45, "U–Se": 2.83, "K–Se": 3.25}, "neighbours": {"K": "6 Se at 3.25 to 3.36 Å [KSe₆ octahedron, angles 70 to 111°]", "U": "6 Se (2 at 2.83, 2 at 2.84 and 2 at 2.87 Å) [USe₆ octahedron]", "As": "3 Se (1 at 2.45, 1 at 2.47 and 1 at 2.48 Å) [AsSe₃ trigonal pyramid]", "Se1": "1 As at 2.45 Å, 1 U at 2.87 Å and 2 K at 3.25 and 3.27 Å", "Se2": "1 As at 2.48 Å, 1 U at 2.83 Å and 2 K at 3.27 Å", "Se3": "1 As at 2.47 Å, 1 U at 2.84 Å and 2 K at 3.29 and 3.36 Å"}, "shortest_distances_of_other_pairs_Å": {"K–K": 3.75}, "lowest_mixture_of_other_formulas": [{"formula": "KAsSe2", "space_group": "Cc", "share_of_atoms": 0.545, "formation_energy_eV_per_atom": -0.713, "structure_is_from": "the Materials Project"}, {"formula": "KU2Se6", "space_group": "Immm", "share_of_atoms": 0.409, "formation_energy_eV_per_atom": -1.362, "structure_is_from": "the Materials Project"}, {"formula": "As", "share_of_atoms": 0.045}], "energy_above_that_mixture_meV_per_atom": 51}, "structure": {"cell": {"a": 7.029, "b": 7.073, "c": 8.138, "alpha": 79.92, "beta": 71.84, "gamma": 60.95}, "sites": [["K", "2i", 0.1968, 0.6616, 0.4958], ["U", "1a", 0, 0, 0], ["As", "2i", 0.3116, 0.3375, 0.0558], ["Se", "2i", 0.0305, 0.3599, 0.7905], ["Se", "2i", 0.2389, 0.0339, 0.2064], ["Se", "2i", 0.4162, 0.7005, 0.793]], "relaxed_in": "r²SCAN+rVV10", "before_relaxation": {"source": "a calculated one from the Alexandria database", "space_group": "C2/m", "cell": {"a": 6.974, "b": 12.24, "c": 8.206, "beta": 107.05}, "sites": [["K", "4g", 0, 0.1644, 0], ["U", "2c", 0, 0, 0.5], ["As", "4h", 0, 0.3288, 0.5], ["Se", "4i", 0.2745, 0, 0.3076], ["Se", "8j", 0.2356, 0.173, 0.691]]}}, "notes_on_the_results": {"notes": ["The crystal's relaxation began in space group C2/m with 11 atoms in the primitive cell, and didn't keep that symmetry.", "Through its 6 Se, U shares corners with 6 As. Through its 3 Se, As shares corners with 3 U. That count leaves out K.", "The pattern of the opposed spins is in doubt, since the order that was lowest in rougher runs seems to lack a change of structure by which the ground state gained.", "Its band edges weren't searched for again with spin–orbit coupling, so its gap with that may be too wide."]}, "run_times": {"relaxation_and_ground_state": ["The learned potential PET-OMat, first guess at the structure, which DFT may not use (11 atoms): 8 s on 4 vCPUs (Intel Xeon).", "r²SCAN+rVV10 single point, 2 runs (11 atoms): 15 s (80 k-points, light settings) and 50 s (30 k-points, spin-polarised) on 4 vCPUs (Intel Xeon).", "r²SCAN+rVV10 single point, 23 runs (spin-polarised): from 16 s (11 atoms, 80 k-points, light settings) to 2.2 min (22 atoms, 90 k-points, light settings) on 16 vCPUs (Intel Xeon), summing to 18 min.", "r²SCAN+rVV10 relaxation, 6 runs (spin-polarised): from 2.3 min (11 atoms, 120 k-points, 2 steps) to 16 min (22 atoms, 32 k-points, 13 steps) on 16 vCPUs (Intel Xeon), summing to 49 min.", "r²SCAN+rVV10 relaxation (22 atoms, 45 k-points, spin-polarised, 21 steps): 1.7 h on 32 vCPUs (Intel Xeon).", "r²SCAN+rVV10 relaxation, with its SCF unconverged (22 atoms, 45 k-points, spin-polarised): 9.8 min on 16 vCPUs (Intel Xeon).", "r²SCAN+rVV10 single point with band energies, 3 runs (22 atoms, spin-polarised): from 58 s (18 k-points, bands at 12 k-points) to 3.1 min (72 k-points, bands at 129 k-points) on 16 vCPUs (Intel Xeon), summing to 6.5 min.", "r²SCAN+rVV10+SOC single point with band energies (22 atoms, 18 k-points, bands at 12 k-points): 2.4 min on 16 vCPUs (Intel Xeon).", "Together these used 79 vCPU-hours."]}}